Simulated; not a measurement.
{"formula": "Ag5(PO4)Se", "space_group": "P4/nmm", "property": "lattice thermal conductivity", "of": {"temperature_K": 300}, "method": {"name": "the phonons' Boltzmann equation with three-phonon, four-phonon and isotope scattering, and wave-like tunnelling between branches, on forces from r²SCAN", "program": "The DFT code, phono3py 4.13 and FourPhonon 1.3, with our own scripts for the force constants", "known_error": "In our tests near 300 K, some in PBEsol, crystals that were too anharmonic for this method or had imaginary modes came out at 0.3 to 4 times the measured value."}, "notes": ["The crystal is taken as perfectly ordered, and any mixing of its elements on one kind of site, as in a solid solution, would usually lower the conductivity, and greatly if their masses differ widely.", "An element's sites are numbered in the order in which the structure lists them.", "Wavevectors q are in the reciprocal axes of the conventional cell.", "The remaining notes are on the crystal's structure and ground state.", "r²SCAN puts Cu's and Ag's filled d levels too high, so such a compound's gap is typically 0.8 to 1.5 eV too narrow, and can close."], "caution": "Some of these results are doubtful; see the notes after them.", "values": {"conductivity_W_per_m_K": null}, "structure": {"origin_choice": 2, "cell": {"a": 6.872, "c": 7.29}, "sites": [["Ag", "2c", 0.25, 0.25, 0.0308], ["Ag", "8j", 0.032, 0.032, 0.3053], ["P", "2a", 0.75, 0.25, 0], ["O", "8i", 0.25, 0.5656, 0.8775], ["Se", "2c", 0.25, 0.25, 0.5082]], "relaxed_in": "r²SCAN", "starting_structure": "a calculated one from the Materials Project"}, "ground_state": {"method": "r²SCAN", "program": "dft", "energy_above_hull_meV_per_atom": 0, "magnetic_order": "none"}, "notes_on_the_results": {"notes": ["The conductivity isn't settled, since at 300 K the calculated widths of its phonons are on average 9.8% of their frequencies, and we trust this perturbation theory only up to 8%. The fitted force constants give no imaginary phonon.", "The solution itself came to 0.71 W/(m K), as a mean over directions. That and the figures below may be far off, and count as no values. In our tests, crystals that were too anharmonic mostly came out at 0.4 to 0.9 times their measured conductivities, but CuI at 4 times. The force constants were fitted to the forces in 62 randomly displaced supercells, with Born charges found by perturbation theory with r²SCAN.", "By direction, the solution came to 0.81 W/(m K) in the plane of a and b, and 0.53 along c.", "The heat capacity is 2.18 MJ/(m³ K). In displacements as large as classical thermal motion's, the cubic forces are 18% of the harmonic ones. The strongest bonds set that figure, which says little of a loosely held atom. Over all the modes, most of which carry little heat, the phonons' widths are on average 9.8% of their frequencies. Four-phonon collisions make 23% of the scattering of those that carry the heat.", "Half of the heat is carried by phonons below 29 cm⁻¹, and nine tenths below 210, in a spectrum that reaches 1028 and whose widest gap runs from 559 to 903. Half is carried by free paths of over 7.3 nm, in modes that hold 0.75% of the heat capacity. Half is carried by phonons that are faster than 1.5 km/s, and half by those that live longer than 4.1 ps. These medians follow whichever modes still carry the heat, so more scattering can raise them.", "By frequency, in steps of 50 cm⁻¹ from zero, the shares of the heat are 66, 11, 3, 9, 5, 1, 0, 0 and 1%, with 4% above 450. By branch, counted from the lowest at each wavevector, the first 6 carry 22, 24, 11, 5, 2 and 1%, and the other 60 together 34%.", "These are the 8 modes with the largest shares of the heat on this mesh of 343 wavevectors, each with its number of equivalent wavevectors, its frequency, speed and lifetime, and their joint share: branch 2 at q = (1/7, 0, 0), ×4, 13 cm⁻¹, 1.8 km/s, 40 ps, 8.4%; branch 3 at q = (1/7, 0, 0), ×4, 25 cm⁻¹, 3.4 km/s, 9.9 ps, 6.9%; branch 1 at q = (1/7, 0, 1/7), ×8, 15 cm⁻¹, 1.5 km/s, 18 ps, 4.2%; branch 3 at q = (0, 0, 1/7), ×2, 24 cm⁻¹, 3.6 km/s, 9.4 ps, 3.5%; branch 2 at q = (1/7, 0, 1/7), ×8, 18 cm⁻¹, 1.7 km/s, 10 ps, 3.2%; branch 4 at q = (1/7, 0, 1/7), ×8, 35 cm⁻¹, 3.1 km/s, 2.4 ps, 2.3%; branch 4 at q = (1/7, 1/7, 0), ×4, 35 cm⁻¹, 3.2 km/s, 4.2 ps, 2.2%; branch 1 at q = (1/7, 0, 0), ×4, 13 cm⁻¹, 1.8 km/s, 10 ps, 2.1%. The modes nearest Γ also stand for the longer waves that the mesh misses, so their shares, and those of the lowest frequencies, depend on the mesh. The four-phonon rates are sampled at random, so the lifetime and share of a mode that is scattered mostly that way can be far off.", "It would be 24% higher without four-phonon scattering, the same with one isotope of each element, and the same by relaxation times. Tunnelling between modes gives 40% of it, or 0.28 W/(m K), which is left out of the shares of the heat above. Our own correction for the longest sound waves, which phono3py's mesh samples poorly, gives 10% of the conductivity. In grains of 100 nm, whose walls scatter every phonon, it is 0.65 W/(m K), or 92% as much. Of the heat in those grains, tunnelling aside, half is carried below 35 cm⁻¹ and nine tenths below 221, and the lowest three branches carry 52%. With the bulk crystal's tunnelling, the conductivity within such a grain is 0.74 W/(m K) along a, 0.74 along b and 0.49 along c. Tunnelling isn't calculated again for the mean values without four-phonon scattering, with one isotope of each element and in grains, but is held at 0.28 W/(m K).", "By the fitted force constants, the lowest optical mode at Γ is 33 cm⁻¹, moving the atoms mostly perpendicular to c, with 99% of its kinetic energy on Ag (99% on Ag2); and the lowest mode of the waves that double the cell, at Z, is 31 cm⁻¹, moving the atoms mostly perpendicular to c, with 86% of its kinetic energy on Ag (73% on Ag2 and 13% on Ag1). Under 40 cm⁻¹ the fit can be off by tens of cm⁻¹, and can hide a weak instability.", "At 300 K its phonons are strongly damped. Heat then also shifts their frequencies, which is left out, and can change the value by a third or more.", "A separate calculation of its harmonic spectrum, by frozen waves, found no imaginary mode at its own wavevectors."]}, "run_times": {"this_property": ["Drawing of randomly displaced supercells: 2 s on 4 vCPUs (Intel Xeon).", "r²SCAN single point, 66 runs: from 18 s (66 atoms, 6 k-points) to 1.8 min (110 atoms, 12 k-points) on 16 vCPUs (AMD EPYC), summing to 47 min.", "r²SCAN DFPT permittivity and Born charges with their ground state (22 atoms, 5×5×5 k-mesh, 8×8×8 k-mesh for the density and further k-points of its own for the field's response): 5.5 min on 16 vCPUs (Intel Xeon).", "phono3py and FourPhonon, phonon Boltzmann transport with three-phonon scattering and randomly sampled four-phonon processes, after a fit of force constants to given forces (22 atoms, 343 three-phonon q-points): 3.0 min on 16 vCPUs (Intel Xeon).", "Together these used 15 vCPU-hours."]}}